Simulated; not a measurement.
{"material": "amorphous Sc₀.₇Hf₀.₃O₁.₆₅ on GaN", "family": "amorphous insulators on GaN and silicon carbide", "design": {"channel": "GaN", "host": "Sc", "guest": "Hf", "share": 0.3, "nitrogen": 0}, "what": "one periodic stack of amorphous Sc₀.₇Hf₀.₃O₁.₆₅ and GaN(0001), with two interfaces", "formula": "Ga120Hf12Sc28H18N120O75", "method": "Quenched from the melt with the learned potential PET-MAD, and partly relaxed in r²SCAN with the channel's inner planes held. The barriers use this stack's line-up, HSE06 edges for the channel, and dielectric-dependent PBE0 edges for the vibrating glass. The channel is two mirrored halves, whose backs are capped with hydrogen and face each other across a gap.", "check_against_measurements": {"summary": "Barriers for holes were compared with 18 photoemission values from three groups, mostly of simple oxides on GaN. A change of insulator within one group's values was 0.63 eV off, against 1.03 eV for predicting no change, but among the metal oxides alone it was hardly better than predicting no change. Barriers for electrons failed the same check (1.6 eV off, no better than no change), and oxynitrides, the interface's own dipole and the other properties are unchecked.", "properties": {"barrier for holes": {"bar": "missed, with an error in a change of 0.63 eV, where 0.5 was allowed and predicting no change gives 1.03", "least_change_taken_as_resolved": "0.65 eV"}}, "failed": {"barrier for electrons": "an error in a change of 1.63 eV, against a bar of 0.50 and 1.60 for predicting no change"}}, "known_limit": "Against 12 measured cases on GaN and SiC, ten of this method's conduction edges were within about 0.8 eV, as often high as low. MgO's was about 3 eV too low, and that of an oxide of Al and Ti 1.5 eV too high. So a change in the barrier for electrons between insulators was no better than predicting none.", "caveats": ["By our own rule, a cell is partly crystallised if its cations' strongest Bragg peak is over half a perfect crystal's. Glassy ones have 0.15 to 0.4 of it, and some lie between.", "The hybrid's gaps of these glasses can miss those of real films by about 2 eV either way. Silica's is 9.9 eV against a measured 8.9 (Afanas'ev and Stesmans, 2000), and MgO's barriers on GaN are 2.3 eV for holes and 0.1 for electrons, against a measured 1.2 and 2.8 (Supardan and colleagues, 2019)."], "quench_ps": 13.8, "partly_crystallised": false, "strongest_bragg_peak_of_the_cations": 0.455, "barriers_ev": {"electrons": 1.538, "holes": 1.27}, "r2scan_gap_at_one_k_point_ev": 2.277, "largest_force_left_ev_angstrom": 0.126, "structure_from_learned_potential": {"lattice_angstrom": [[9.567, 5.524, 0.0], [-9.567, 5.524, 0.0], [0.0, 0.0, 44.302]], "sites_fractional": [["Ga", 0.0041, 0.5005, 0.6347], ["Ga", 0.1668, 0.8315, 0.6318], ["Ga", 0.0012, 0.0004, 0.6333], ["Ga", 0.1708, 0.3319, 0.6348], ["Ga", 0.3349, 0.6655, 0.6347], ["Ga", 0.3347, 0.1668, 0.6312], ["Ga", 0.5036, 0.4993, 0.635], ["Ga", 0.6684, 0.8309, 0.6329], ["Ga", 0.5055, 0.0004, 0.633], ["Ga", 0.6688, 0.334, 0.6339], ["Ga", 0.8381, 0.6665, 0.6343], ["Ga", 0.8371, 0.1663, 0.6332], ["N", 0.1696, 0.6655, 0.6191], ["N", 0.3357, 0.9993, 0.6185], ["N", 0.1672, 0.1663, 0.6187], ["N", 0.3364, 0.4986, 0.6199], ["N", 0.501, 0.831, 0.6193], ["N", 0.5029, 0.334, 0.619], ["N", 0.6698, 0.6634, 0.6192], ["N", 0.8333, 0.9986, 0.6186], ["N", 0.6706, 0.1685, 0.6191], ["N", 0.8378, 0.5006, 0.6195], ["N", 0.0007, 0.8335, 0.6188], ["N", 0.006, 0.3349, 0.6194], ["Ga", 0.1671, 0.6659, 0.575], ["Ga", 0.3338, 0.9998, 0.5745], ["Ga", 0.1663, 0.1669, 0.5746], ["Ga", 0.3338, 0.4997, 0.5755], ["Ga", 0.4999, 0.8327, 0.575], ["Ga", 0.501, 0.3342, 0.5748], ["Ga", 0.6671, 0.6658, 0.5751], ["Ga", 0.8331, 0.9998, 0.5747], ["Ga", 0.6673, 0.1672, 0.5749], ["Ga", 0.8343, 0.5004, 0.5753], ["Ga", 0.9995, 0.8332, 0.5747], ["Ga", 0.0012, 0.334, 0.5753], ["N", 0.0, 0.5, 0.5603], ["N", 0.1667, 0.8333, 0.5603], ["N", 0.0, 0.0, 0.5603], ["N", 0.1667, 0.3333, 0.5603], ["N", 0.3333, 0.6667, 0.5603], ["N", 0.3333, 0.1667, 0.5603], ["N", 0.5, 0.5, 0.5603], ["N", 0.6667, 0.8333, 0.5603], ["N", 0.5, 0.0, 0.5603], ["N", 0.6667, 0.3333, 0.5603], ["N", 0.8333, 0.6667, 0.5603], ["N", 0.8333, 0.1667, 0.5603], ["Ga", 0.0, 0.5, 0.5161], ["Ga", 0.1667, 0.8333, 0.5161], ["Ga", 0.0, 0.0, 0.5161], ["Ga", 0.1667, 0.3333, 0.5161], ["Ga", 0.3333, 0.6667, 0.5161], ["Ga", 0.3333, 0.1667, 0.5161], ["Ga", 0.5, 0.5, 0.5161], ["Ga", 0.6667, 0.8333, 0.5161], ["Ga", 0.5, 0.0, 0.5161], ["Ga", 0.6667, 0.3333, 0.5161], ["Ga", 0.8333, 0.6667, 0.5161], ["Ga", 0.8333, 0.1667, 0.5161], ["N", 0.1667, 0.6667, 0.5016], ["N", 0.3333, 1.0, 0.5016], ["N", 0.1667, 0.1667, 0.5016], ["N", 0.3333, 0.5, 0.5016], ["N", 0.5, 0.8333, 0.5016], ["N", 0.5, 0.3333, 0.5016], ["N", 0.6667, 0.6667, 0.5016], ["N", 0.8333, 1.0, 0.5016], ["N", 0.6667, 0.1667, 0.5016], ["N", 0.8333, 0.5, 0.5016], ["N", 0.0, 0.8333, 0.5016], ["N", 1.0, 0.3333, 0.5016], ["Ga", 0.1667, 0.6667, 0.4575], ["Ga", 0.3333, 1.0, 0.4575], ["Ga", 0.1667, 0.1667, 0.4575], ["Ga", 0.3333, 0.5, 0.4575], ["Ga", 0.5, 0.8333, 0.4575], ["Ga", 0.5, 0.3333, 0.4575], ["Ga", 0.6667, 0.6667, 0.4575], ["Ga", 0.8333, 1.0, 0.4575], ["Ga", 0.6667, 0.1667, 0.4575], ["Ga", 0.8333, 0.5, 0.4575], ["Ga", 0.0, 0.8333, 0.4575], ["Ga", 1.0, 0.3333, 0.4575], ["N", 0.0, 0.5, 0.443], ["N", 0.1667, 0.8333, 0.443], ["N", 0.0, 0.0, 0.443], ["N", 0.1667, 0.3333, 0.443], ["N", 0.3333, 0.6667, 0.443], ["N", 0.3333, 0.1667, 0.443], ["N", 0.5, 0.5, 0.443], ["N", 0.6667, 0.8333, 0.443], ["N", 0.5, 0.0, 0.443], ["N", 0.6667, 0.3333, 0.443], ["N", 0.8333, 0.6667, 0.443], ["N", 0.8333, 0.1667, 0.443], ["Ga", 0.0, 0.5, 0.3988], ["Ga", 0.1667, 0.8333, 0.3988], ["Ga", 0.0, 0.0, 0.3988], ["Ga", 0.1667, 0.3333, 0.3988], ["Ga", 0.3333, 0.6667, 0.3988], ["Ga", 0.3333, 0.1667, 0.3988], ["Ga", 0.5, 0.5, 0.3988], ["Ga", 0.6667, 0.8333, 0.3988], ["Ga", 0.5, 0.0, 0.3988], ["Ga", 0.6667, 0.3333, 0.3988], ["Ga", 0.8333, 0.6667, 0.3988], ["Ga", 0.8333, 0.1667, 0.3988], ["N", 0.1667, 0.6667, 0.3844], ["N", 0.3333, 1.0, 0.3844], ["N", 0.1667, 0.1667, 0.3844], ["N", 0.3333, 0.5, 0.3844], ["N", 0.5, 0.8333, 0.3844], ["N", 0.5, 0.3333, 0.3844], ["N", 0.6667, 0.6667, 0.3844], ["N", 0.8333, 1.0, 0.3844], ["N", 0.6667, 0.1667, 0.3844], ["N", 0.8333, 0.5, 0.3844], ["N", 0.0, 0.8333, 0.3844], ["N", 1.0, 0.3333, 0.3844], ["H", 0.3333, 1.0, 0.3614], ["H", 0.1667, 0.1667, 0.3614], ["H", 0.3333, 0.5, 0.3614], ["H", 0.5, 0.8333, 0.3614], ["H", 0.6667, 0.6667, 0.3614], ["H", 0.6667, 0.1667, 0.3614], ["H", 0.8333, 0.5, 0.3614], ["H", 0.0, 0.8333, 0.3614], ["H", 1.0, 0.3333, 0.3614], ["Ga", 0.9946, 0.5013, 0.9995], ["Ga", 0.1624, 0.8316, 0.0009], ["Ga", 0.9941, 0.0021, 0.001], ["Ga", 0.1614, 0.3355, 0.002], ["Ga", 0.3286, 0.669, 0.9996], ["Ga", 0.3285, 0.1662, 0.0022], ["Ga", 0.4952, 0.5018, 0.9998], ["Ga", 0.6595, 0.8312, 0.9982], ["Ga", 0.4964, 0.0007, 0.9987], ["Ga", 0.6608, 0.3327, 1.0], ["Ga", 0.8255, 0.6658, 0.9986], ["Ga", 0.8256, 0.1692, 0.0001], ["N", 0.162, 0.666, 0.0148], ["N", 0.3301, 0.9987, 0.0147], ["N", 0.1618, 0.1678, 0.0155], ["N", 0.33, 0.5027, 0.0144], ["N", 0.4959, 0.834, 0.0139], ["N", 0.4956, 0.3354, 0.0145], ["N", 0.6616, 0.6673, 0.0142], ["N", 0.8255, 0.9996, 0.0135], ["N", 0.6602, 0.1671, 0.0147], ["N", 0.8272, 0.5006, 0.0141], ["N", 0.9935, 0.833, 0.0136], ["N", 0.9931, 0.3346, 0.0149], ["Ga", 0.1663, 0.6662, 0.0586], ["Ga", 0.3336, 0.9995, 0.0587], ["Ga", 0.1661, 0.1668, 0.0592], ["Ga", 0.3336, 0.5009, 0.0586], ["Ga", 0.4998, 0.8335, 0.058], ["Ga", 0.5001, 0.3342, 0.0586], ["Ga", 0.6663, 0.667, 0.0582], ["Ga", 0.8316, 0.9996, 0.0582], ["Ga", 0.6656, 0.1665, 0.0585], ["Ga", 0.8327, 0.5003, 0.0582], ["Ga", 0.9988, 0.8327, 0.0583], ["Ga", 0.9988, 0.3337, 0.0587], ["N", 0.0, 0.5, 0.0731], ["N", 0.1667, 0.8333, 0.0731], ["N", 0.0, 0.0, 0.0731], ["N", 0.1667, 0.3333, 0.0731], ["N", 0.3333, 0.6667, 0.0731], ["N", 0.3333, 0.1667, 0.0731], ["N", 0.5, 0.5, 0.0731], ["N", 0.6667, 0.8333, 0.0731], ["N", 0.5, 0.0, 0.0731], ["N", 0.6667, 0.3333, 0.0731], ["N", 0.8333, 0.6667, 0.0731], ["N", 0.8333, 0.1667, 0.0731], ["Ga", 0.0, 0.5, 0.1172], ["Ga", 0.1667, 0.8333, 0.1172], ["Ga", 0.0, 0.0, 0.1172], ["Ga", 0.1667, 0.3333, 0.1172], ["Ga", 0.3333, 0.6667, 0.1172], ["Ga", 0.3333, 0.1667, 0.1172], ["Ga", 0.5, 0.5, 0.1172], ["Ga", 0.6667, 0.8333, 0.1172], ["Ga", 0.5, 0.0, 0.1172], ["Ga", 0.6667, 0.3333, 0.1172], ["Ga", 0.8333, 0.6667, 0.1172], ["Ga", 0.8333, 0.1667, 0.1172], ["N", 0.1667, 0.6667, 0.1317], ["N", 0.3333, 1.0, 0.1317], ["N", 0.1667, 0.1667, 0.1317], ["N", 0.3333, 0.5, 0.1317], ["N", 0.5, 0.8333, 0.1317], ["N", 0.5, 0.3333, 0.1317], ["N", 0.6667, 0.6667, 0.1317], ["N", 0.8333, 1.0, 0.1317], ["N", 0.6667, 0.1667, 0.1317], ["N", 0.8333, 0.5, 0.1317], ["N", 0.0, 0.8333, 0.1317], ["N", 1.0, 0.3333, 0.1317], ["Ga", 0.1667, 0.6667, 0.1759], ["Ga", 0.3333, 1.0, 0.1759], ["Ga", 0.1667, 0.1667, 0.1759], ["Ga", 0.3333, 0.5, 0.1759], ["Ga", 0.5, 0.8333, 0.1759], ["Ga", 0.5, 0.3333, 0.1759], ["Ga", 0.6667, 0.6667, 0.1759], ["Ga", 0.8333, 1.0, 0.1759], ["Ga", 0.6667, 0.1667, 0.1759], ["Ga", 0.8333, 0.5, 0.1759], ["Ga", 0.0, 0.8333, 0.1759], ["Ga", 1.0, 0.3333, 0.1759], ["N", 0.0, 0.5, 0.1903], ["N", 0.1667, 0.8333, 0.1903], ["N", 0.0, 0.0, 0.1903], ["N", 0.1667, 0.3333, 0.1903], ["N", 0.3333, 0.6667, 0.1903], ["N", 0.3333, 0.1667, 0.1903], ["N", 0.5, 0.5, 0.1903], ["N", 0.6667, 0.8333, 0.1903], ["N", 0.5, 0.0, 0.1903], ["N", 0.6667, 0.3333, 0.1903], ["N", 0.8333, 0.6667, 0.1903], ["N", 0.8333, 0.1667, 0.1903], ["Ga", 0.0, 0.5, 0.2345], ["Ga", 0.1667, 0.8333, 0.2345], ["Ga", 0.0, 0.0, 0.2345], ["Ga", 0.1667, 0.3333, 0.2345], ["Ga", 0.3333, 0.6667, 0.2345], ["Ga", 0.3333, 0.1667, 0.2345], ["Ga", 0.5, 0.5, 0.2345], ["Ga", 0.6667, 0.8333, 0.2345], ["Ga", 0.5, 0.0, 0.2345], ["Ga", 0.6667, 0.3333, 0.2345], ["Ga", 0.8333, 0.6667, 0.2345], ["Ga", 0.8333, 0.1667, 0.2345], ["N", 0.1667, 0.6667, 0.2489], ["N", 0.3333, 1.0, 0.2489], ["N", 0.1667, 0.1667, 0.2489], ["N", 0.3333, 0.5, 0.2489], ["N", 0.5, 0.8333, 0.2489], ["N", 0.5, 0.3333, 0.2489], ["N", 0.6667, 0.6667, 0.2489], ["N", 0.8333, 1.0, 0.2489], ["N", 0.6667, 0.1667, 0.2489], ["N", 0.8333, 0.5, 0.2489], ["N", 0.0, 0.8333, 0.2489], ["N", 1.0, 0.3333, 0.2489], ["H", 0.3333, 1.0, 0.272], ["H", 0.1667, 0.1667, 0.272], ["H", 0.3333, 0.5, 0.272], ["H", 0.5, 0.8333, 0.272], ["H", 0.6667, 0.6667, 0.272], ["H", 0.6667, 0.1667, 0.272], ["H", 0.8333, 0.5, 0.272], ["H", 0.0, 0.8333, 0.272], ["H", 1.0, 0.3333, 0.272], ["O", 0.0138, 0.5052, 0.6769], ["O", 0.4393, 0.6873, 0.7779], ["Sc", 0.5028, 0.6753, 0.7], ["O", 0.4705, 0.6536, 0.9073], ["Sc", 0.8179, 0.4937, 0.9337], ["O", 0.6675, 0.6594, 0.7975], ["O", 0.3069, 0.4107, 0.7951], ["Hf", 0.4103, 0.9892, 0.8118], ["O", 0.8574, 0.1845, 0.6743], ["O", 0.4705, 0.7756, 0.843], ["Sc", 0.1589, 0.9958, 0.9413], ["O", 0.6903, 0.6862, 0.7305], ["O", 0.9589, 0.3249, 0.8488], ["O", 0.5732, 0.9925, 0.7885], ["Sc", 0.9969, 0.1584, 0.7025], ["O", 0.1267, 0.2076, 0.8287], ["O", 0.8991, 0.6469, 0.7867], ["O", 0.2615, 0.8228, 0.7872], ["O", 0.1461, 0.952, 0.8972], ["Hf", 0.7197, 0.4981, 0.8104], ["Hf", 0.675, 0.9968, 0.7465], ["O", 0.9376, 0.6576, 0.846], ["O", 0.3296, 0.185, 0.86], ["O", 0.6509, 0.3234, 0.9578], ["Sc", 0.3151, 0.7463, 0.7525], ["O", 0.4915, 0.1697, 0.9068], ["Hf", 0.9653, 0.8038, 0.876], ["O", 0.3194, 0.6704, 0.9574], ["O", 0.1349, 0.6008, 0.7329], ["Sc", 0.8189, 0.3135, 0.6984], ["O", 0.081, 0.523, 0.792], ["Sc", 0.8395, 0.8419, 0.6978], ["O", 0.9367, 0.2397, 0.7942], ["O", 0.3497, 0.4943, 0.7259], ["Sc", 0.4678, 0.5253, 0.7665], ["O", 0.7897, 0.3435, 0.9024], ["Sc", 0.1497, 0.6715, 0.9317], ["O", 0.3335, 0.8141, 0.9005], ["O", 0.7461, 0.3381, 0.7878], ["Sc", 0.0965, 0.6983, 0.814], ["O", 0.2373, 0.8678, 0.729], ["O", 0.2509, 0.891, 0.8423], ["O", 0.1626, 0.1646, 0.7286], ["Sc", 0.3414, 0.0077, 0.8784], ["O", 0.6357, 0.7992, 0.9566], ["Hf", 0.781, 0.2218, 0.8233], ["O", 0.6815, 0.1766, 0.7347], ["O", 0.2669, 0.4402, 0.8578], ["Sc", 0.9456, 0.0507, 0.8106], ["O", 0.5455, 0.1247, 0.8447], ["Sc", 0.3004, 0.489, 0.9337], ["Sc", 0.041, 0.6929, 0.7071], ["Hf", 0.1928, 0.243, 0.8738], ["O", 0.5576, 0.4244, 0.8418], ["O", 0.665, 0.8036, 0.6742], ["O", 0.4996, 0.0039, 0.6742], ["Sc", 0.168, 0.4859, 0.7016], ["O", 0.799, 0.7947, 0.8984], ["O", 0.1684, 0.8351, 0.6736], ["Hf", 0.3412, 0.9972, 0.6934], ["O", 0.1601, 0.8347, 0.9589], ["O", 0.1481, 0.3413, 0.9605], ["Sc", 0.1697, 0.0009, 0.75], ["O", 0.3319, 0.1631, 0.6733], ["O", 0.8273, 0.1794, 0.958], ["O", 0.6685, 0.9994, 0.9066], ["O", 0.3776, 0.1338, 0.7288], ["O", 0.9873, 0.3244, 0.7252], ["Sc", 0.55, 0.25, 0.7563], ["Sc", 0.9905, 0.1816, 0.9397], ["O", 0.1711, 0.5265, 0.9069], ["Sc", 0.8087, 0.9855, 0.8781], ["O", 0.9873, 0.0036, 0.6746], ["O", 0.6313, 0.4757, 0.9092], ["O", 0.8329, 0.9974, 0.724], ["O", 0.5265, 0.3916, 0.7302], ["O", 0.1804, 0.3227, 0.6781], ["Hf", 0.649, 0.6574, 0.9281], ["O", 0.4807, 0.4932, 0.9571], ["Hf", 0.3266, 0.6524, 0.872], ["O", 0.5069, 0.4932, 0.6775], ["Hf", 0.8402, 0.7798, 0.7673], ["O", 0.5422, 0.394, 0.7853], ["O", 0.7664, 0.9192, 0.7804], ["Sc", 0.6908, 0.5102, 0.7022], ["O", 0.9885, 0.5266, 0.9586], ["Sc", 0.4675, 0.3124, 0.9344], ["O", 0.0076, 0.0245, 0.9588], ["O", 0.851, 0.6744, 0.6773], ["Hf", 0.3419, 0.3019, 0.7063], ["Sc", 0.9416, 0.4244, 0.759], ["O", 0.8457, 0.4896, 0.7261], ["O", 0.9775, 0.6413, 0.9044], ["Sc", 0.3793, 0.2948, 0.8167], ["Sc", 0.4994, 0.8434, 0.9309], ["O", 0.3326, 0.6435, 0.6766], ["O", 0.9362, 0.9325, 0.8496], ["O", 0.9985, 0.1408, 0.8957], ["O", 0.5063, 0.8402, 0.728], ["Sc", 0.9524, 0.4856, 0.8709], ["O", 0.3764, 0.1266, 0.7902], ["O", 0.9791, 0.8262, 0.7303], ["O", 0.3, 0.3178, 0.9128], ["O", 0.6839, 0.3544, 0.6756], ["Sc", 0.5868, 0.8015, 0.8068], ["Sc", 0.5993, 0.3155, 0.8718], ["O", 0.023, 0.953, 0.7834], ["O", 0.1509, 0.5934, 0.8462], ["O", 0.7725, 0.0392, 0.8373], ["O", 0.5182, 0.0004, 0.9574], ["Sc", 0.6656, 0.1625, 0.9295], ["Hf", 0.1315, 0.4006, 0.8185], ["O", 0.3223, 0.1554, 0.9606], ["O", 0.772, 0.391, 0.8441], ["O", 0.7897, 0.6459, 0.957]]}, "structure_after_r2scan": {"lattice_angstrom": [[9.567, 5.524, 0.0], [-9.567, 5.524, 0.0], [0.0, 0.0, 44.302]], "sites_fractional": [["Ga", 0.005, 0.502, 0.6347], ["Ga", 0.1673, 0.8332, 0.6317], ["Ga", 0.0013, 0.0015, 0.633], ["Ga", 0.1711, 0.333, 0.6346], ["Ga", 0.3355, 0.6665, 0.6345], ["Ga", 0.3354, 0.168, 0.6311], ["Ga", 0.5039, 0.5001, 0.6348], ["Ga", 0.6687, 0.8316, 0.6328], ["Ga", 0.5056, 0.0012, 0.6327], ["Ga", 0.6697, 0.3352, 0.6338], ["Ga", 0.8383, 0.6674, 0.6341], ["Ga", 0.8377, 0.168, 0.6331], ["N", 0.1704, 0.6673, 0.6191], ["N", 0.3362, 0.0007, 0.6183], ["N", 0.1678, 0.1675, 0.6187], ["N", 0.337, 0.4997, 0.6198], ["N", 0.5016, 0.832, 0.6192], ["N", 0.5036, 0.3349, 0.6189], ["N", 0.6702, 0.6642, 0.6191], ["N", 0.8334, 0.9998, 0.6186], ["N", 0.671, 0.1695, 0.619], ["N", 0.8386, 0.5017, 0.6194], ["N", 0.001, 0.8346, 0.6187], ["N", 0.0068, 0.3365, 0.6194], ["Ga", 0.1672, 0.6661, 0.575], ["Ga", 0.3338, 1.0, 0.5745], ["Ga", 0.1663, 0.1671, 0.5747], ["Ga", 0.3338, 0.4997, 0.5755], ["Ga", 0.4999, 0.8328, 0.575], ["Ga", 0.5011, 0.3344, 0.5749], ["Ga", 0.6671, 0.6658, 0.5751], ["Ga", 0.833, 0.0, 0.5748], ["Ga", 0.6674, 0.1674, 0.575], ["Ga", 0.8344, 0.5006, 0.5753], ["Ga", 0.9995, 0.8333, 0.5747], ["Ga", 0.0014, 0.3343, 0.5753], ["N", 0.0, 0.5, 0.5603], ["N", 0.1667, 0.8333, 0.5603], ["N", 0.0, 0.0, 0.5603], ["N", 0.1667, 0.3333, 0.5603], ["N", 0.3333, 0.6667, 0.5603], ["N", 0.3333, 0.1667, 0.5603], ["N", 0.5, 0.5, 0.5603], ["N", 0.6667, 0.8333, 0.5603], ["N", 0.5, 0.0, 0.5603], ["N", 0.6667, 0.3333, 0.5603], ["N", 0.8333, 0.6667, 0.5603], ["N", 0.8333, 0.1667, 0.5603], ["Ga", 0.0, 0.5, 0.5161], ["Ga", 0.1667, 0.8333, 0.5161], ["Ga", 0.0, 0.0, 0.5161], ["Ga", 0.1667, 0.3333, 0.5161], ["Ga", 0.3333, 0.6667, 0.5161], ["Ga", 0.3333, 0.1667, 0.5161], ["Ga", 0.5, 0.5, 0.5161], ["Ga", 0.6667, 0.8333, 0.5161], ["Ga", 0.5, 0.0, 0.5161], ["Ga", 0.6667, 0.3333, 0.5161], ["Ga", 0.8333, 0.6667, 0.5161], ["Ga", 0.8333, 0.1667, 0.5161], ["N", 0.1667, 0.6667, 0.5016], ["N", 0.3333, 1.0, 0.5016], ["N", 0.1667, 0.1667, 0.5016], ["N", 0.3333, 0.5, 0.5016], ["N", 0.5, 0.8333, 0.5016], ["N", 0.5, 0.3333, 0.5016], ["N", 0.6667, 0.6667, 0.5016], ["N", 0.8333, 1.0, 0.5016], ["N", 0.6667, 0.1667, 0.5016], ["N", 0.8333, 0.5, 0.5016], ["N", 0.0, 0.8333, 0.5016], ["N", 1.0, 0.3333, 0.5016], ["Ga", 0.1667, 0.6667, 0.4575], ["Ga", 0.3333, 1.0, 0.4575], ["Ga", 0.1667, 0.1667, 0.4575], ["Ga", 0.3333, 0.5, 0.4575], ["Ga", 0.5, 0.8333, 0.4575], ["Ga", 0.5, 0.3333, 0.4575], ["Ga", 0.6667, 0.6667, 0.4575], ["Ga", 0.8333, 1.0, 0.4575], ["Ga", 0.6667, 0.1667, 0.4575], ["Ga", 0.8333, 0.5, 0.4575], ["Ga", 0.0, 0.8333, 0.4575], ["Ga", 1.0, 0.3333, 0.4575], ["N", 0.0, 0.5, 0.443], ["N", 0.1667, 0.8333, 0.443], ["N", 0.0, 0.0, 0.443], ["N", 0.1667, 0.3333, 0.443], ["N", 0.3333, 0.6667, 0.443], ["N", 0.3333, 0.1667, 0.443], ["N", 0.5, 0.5, 0.443], ["N", 0.6667, 0.8333, 0.443], ["N", 0.5, 0.0, 0.443], ["N", 0.6667, 0.3333, 0.443], ["N", 0.8333, 0.6667, 0.443], ["N", 0.8333, 0.1667, 0.443], ["Ga", 0.0, 0.5, 0.3988], ["Ga", 0.1667, 0.8333, 0.3988], ["Ga", 0.0, 0.0, 0.3988], ["Ga", 0.1667, 0.3333, 0.3988], ["Ga", 0.3333, 0.6667, 0.3988], ["Ga", 0.3333, 0.1667, 0.3988], ["Ga", 0.5, 0.5, 0.3988], ["Ga", 0.6667, 0.8333, 0.3988], ["Ga", 0.5, 0.0, 0.3988], ["Ga", 0.6667, 0.3333, 0.3988], ["Ga", 0.8333, 0.6667, 0.3988], ["Ga", 0.8333, 0.1667, 0.3988], ["N", 0.1667, 0.6667, 0.3844], ["N", 0.3333, 1.0, 0.3844], ["N", 0.1667, 0.1667, 0.3844], ["N", 0.3333, 0.5, 0.3844], ["N", 0.5, 0.8333, 0.3844], ["N", 0.5, 0.3333, 0.3844], ["N", 0.6667, 0.6667, 0.3844], ["N", 0.8333, 1.0, 0.3844], ["N", 0.6667, 0.1667, 0.3844], ["N", 0.8333, 0.5, 0.3844], ["N", 0.0, 0.8333, 0.3844], ["N", 1.0, 0.3333, 0.3844], ["H", 0.3333, 1.0, 0.3614], ["H", 0.1667, 0.1667, 0.3614], ["H", 0.3333, 0.5, 0.3614], ["H", 0.5, 0.8333, 0.3614], ["H", 0.6667, 0.6667, 0.3614], ["H", 0.6667, 0.1667, 0.3614], ["H", 0.8333, 0.5, 0.3614], ["H", 0.0, 0.8333, 0.3614], ["H", 1.0, 0.3333, 0.3614], ["Ga", 0.9971, 0.5004, 0.9995], ["Ga", 0.1646, 0.8308, 0.0007], ["Ga", 0.996, 0.0009, 0.001], ["Ga", 0.163, 0.3339, 0.0019], ["Ga", 0.3307, 0.6679, 0.9996], ["Ga", 0.3308, 0.165, 0.0021], ["Ga", 0.4971, 0.5001, 0.9997], ["Ga", 0.6615, 0.8296, 0.9983], ["Ga", 0.4989, 0.9996, 0.9987], ["Ga", 0.6633, 0.3314, 0.9999], ["Ga", 0.8274, 0.6644, 0.9987], ["Ga", 0.8282, 0.1682, 0.0], ["N", 0.1643, 0.6654, 0.0147], ["N", 0.3324, 0.9978, 0.0147], ["N", 0.1639, 0.1665, 0.0154], ["N", 0.3318, 0.5014, 0.0143], ["N", 0.4981, 0.833, 0.0139], ["N", 0.498, 0.3341, 0.0144], ["N", 0.6633, 0.6657, 0.0143], ["N", 0.8276, 0.9986, 0.0134], ["N", 0.6626, 0.166, 0.0146], ["N", 0.8295, 0.4995, 0.0141], ["N", 0.9956, 0.832, 0.0135], ["N", 0.9954, 0.3338, 0.0149], ["Ga", 0.1665, 0.6662, 0.0586], ["Ga", 0.3339, 0.9993, 0.0586], ["Ga", 0.1663, 0.1667, 0.0591], ["Ga", 0.3337, 0.5008, 0.0585], ["Ga", 0.5, 0.8335, 0.058], ["Ga", 0.5004, 0.3341, 0.0585], ["Ga", 0.6665, 0.6668, 0.0582], ["Ga", 0.8319, 0.9995, 0.0581], ["Ga", 0.6659, 0.1664, 0.0585], ["Ga", 0.8329, 0.5001, 0.0581], ["Ga", 0.999, 0.8326, 0.0582], ["Ga", 0.999, 0.3337, 0.0587], ["N", 0.0, 0.5, 0.0731], ["N", 0.1667, 0.8333, 0.0731], ["N", 0.0, 0.0, 0.0731], ["N", 0.1667, 0.3333, 0.0731], ["N", 0.3333, 0.6667, 0.0731], ["N", 0.3333, 0.1667, 0.0731], ["N", 0.5, 0.5, 0.0731], ["N", 0.6667, 0.8333, 0.0731], ["N", 0.5, 0.0, 0.0731], ["N", 0.6667, 0.3333, 0.0731], ["N", 0.8333, 0.6667, 0.0731], ["N", 0.8333, 0.1667, 0.0731], ["Ga", 0.0, 0.5, 0.1172], ["Ga", 0.1667, 0.8333, 0.1172], ["Ga", 0.0, 0.0, 0.1172], ["Ga", 0.1667, 0.3333, 0.1172], ["Ga", 0.3333, 0.6667, 0.1172], ["Ga", 0.3333, 0.1667, 0.1172], ["Ga", 0.5, 0.5, 0.1172], ["Ga", 0.6667, 0.8333, 0.1172], ["Ga", 0.5, 0.0, 0.1172], ["Ga", 0.6667, 0.3333, 0.1172], ["Ga", 0.8333, 0.6667, 0.1172], ["Ga", 0.8333, 0.1667, 0.1172], ["N", 0.1667, 0.6667, 0.1317], ["N", 0.3333, 1.0, 0.1317], ["N", 0.1667, 0.1667, 0.1317], ["N", 0.3333, 0.5, 0.1317], ["N", 0.5, 0.8333, 0.1317], ["N", 0.5, 0.3333, 0.1317], ["N", 0.6667, 0.6667, 0.1317], ["N", 0.8333, 1.0, 0.1317], ["N", 0.6667, 0.1667, 0.1317], ["N", 0.8333, 0.5, 0.1317], ["N", 0.0, 0.8333, 0.1317], ["N", 1.0, 0.3333, 0.1317], ["Ga", 0.1667, 0.6667, 0.1759], ["Ga", 0.3333, 1.0, 0.1759], ["Ga", 0.1667, 0.1667, 0.1759], ["Ga", 0.3333, 0.5, 0.1759], ["Ga", 0.5, 0.8333, 0.1759], ["Ga", 0.5, 0.3333, 0.1759], ["Ga", 0.6667, 0.6667, 0.1759], ["Ga", 0.8333, 1.0, 0.1759], ["Ga", 0.6667, 0.1667, 0.1759], ["Ga", 0.8333, 0.5, 0.1759], ["Ga", 0.0, 0.8333, 0.1759], ["Ga", 1.0, 0.3333, 0.1759], ["N", 0.0, 0.5, 0.1903], ["N", 0.1667, 0.8333, 0.1903], ["N", 0.0, 0.0, 0.1903], ["N", 0.1667, 0.3333, 0.1903], ["N", 0.3333, 0.6667, 0.1903], ["N", 0.3333, 0.1667, 0.1903], ["N", 0.5, 0.5, 0.1903], ["N", 0.6667, 0.8333, 0.1903], ["N", 0.5, 0.0, 0.1903], ["N", 0.6667, 0.3333, 0.1903], ["N", 0.8333, 0.6667, 0.1903], ["N", 0.8333, 0.1667, 0.1903], ["Ga", 0.0, 0.5, 0.2345], ["Ga", 0.1667, 0.8333, 0.2345], ["Ga", 0.0, 0.0, 0.2345], ["Ga", 0.1667, 0.3333, 0.2345], ["Ga", 0.3333, 0.6667, 0.2345], ["Ga", 0.3333, 0.1667, 0.2345], ["Ga", 0.5, 0.5, 0.2345], ["Ga", 0.6667, 0.8333, 0.2345], ["Ga", 0.5, 0.0, 0.2345], ["Ga", 0.6667, 0.3333, 0.2345], ["Ga", 0.8333, 0.6667, 0.2345], ["Ga", 0.8333, 0.1667, 0.2345], ["N", 0.1667, 0.6667, 0.2489], ["N", 0.3333, 1.0, 0.2489], ["N", 0.1667, 0.1667, 0.2489], ["N", 0.3333, 0.5, 0.2489], ["N", 0.5, 0.8333, 0.2489], ["N", 0.5, 0.3333, 0.2489], ["N", 0.6667, 0.6667, 0.2489], ["N", 0.8333, 1.0, 0.2489], ["N", 0.6667, 0.1667, 0.2489], ["N", 0.8333, 0.5, 0.2489], ["N", 0.0, 0.8333, 0.2489], ["N", 1.0, 0.3333, 0.2489], ["H", 0.3333, 1.0, 0.272], ["H", 0.1667, 0.1667, 0.272], ["H", 0.3333, 0.5, 0.272], ["H", 0.5, 0.8333, 0.272], ["H", 0.6667, 0.6667, 0.272], ["H", 0.6667, 0.1667, 0.272], ["H", 0.8333, 0.5, 0.272], ["H", 0.0, 0.8333, 0.272], ["H", 1.0, 0.3333, 0.272], ["O", 0.0177, 0.5106, 0.6768], ["O", 0.451, 0.6926, 0.7773], ["Sc", 0.5034, 0.6781, 0.7002], ["O", 0.475, 0.6504, 0.9078], ["Sc", 0.8238, 0.4931, 0.9338], ["O", 0.6768, 0.6617, 0.7976], ["O", 0.3141, 0.4128, 0.7952], ["Hf", 0.4207, 0.9954, 0.8119], ["O", 0.8596, 0.1899, 0.674], ["O", 0.482, 0.7697, 0.844], ["Sc", 0.1627, 0.996, 0.9415], ["O", 0.693, 0.6872, 0.7303], ["O", 0.9666, 0.3257, 0.8492], ["O", 0.5804, 0.9937, 0.7886], ["Sc", 0.9975, 0.1611, 0.7024], ["O", 0.134, 0.2066, 0.8286], ["O", 0.9067, 0.6459, 0.7859], ["O", 0.2725, 0.8269, 0.7876], ["O", 0.151, 0.9505, 0.8973], ["Hf", 0.7284, 0.4996, 0.8103], ["Hf", 0.6763, 0.9976, 0.7466], ["O", 0.9505, 0.6621, 0.846], ["O", 0.3363, 0.1829, 0.8596], ["O", 0.6556, 0.3222, 0.9577], ["Sc", 0.3187, 0.7467, 0.7528], ["O", 0.4988, 0.169, 0.9064], ["Hf", 0.9692, 0.8017, 0.8765], ["O", 0.3238, 0.6688, 0.9575], ["O", 0.1362, 0.6031, 0.7329], ["Sc", 0.8174, 0.3137, 0.699], ["O", 0.0922, 0.5258, 0.7919], ["Sc", 0.8401, 0.8443, 0.6977], ["O", 0.9449, 0.2392, 0.7949], ["O", 0.3523, 0.4974, 0.7257], ["Sc", 0.4748, 0.5279, 0.7663], ["O", 0.796, 0.3433, 0.9024], ["Sc", 0.1559, 0.6713, 0.9319], ["O", 0.3392, 0.8123, 0.9007], ["O", 0.755, 0.3404, 0.7877], ["Sc", 0.1082, 0.6999, 0.8144], ["O", 0.2397, 0.8689, 0.7291], ["O", 0.2663, 0.8936, 0.8427], ["O", 0.1633, 0.1659, 0.7278], ["Sc", 0.3448, 0.0031, 0.8798], ["O", 0.6393, 0.7968, 0.9569], ["Hf", 0.7875, 0.2238, 0.8237], ["O", 0.6806, 0.1764, 0.7343], ["O", 0.2734, 0.4372, 0.858], ["Sc", 0.951, 0.0514, 0.8107], ["O", 0.5655, 0.1337, 0.8432], ["Sc", 0.3044, 0.4861, 0.9341], ["Sc", 0.0434, 0.6954, 0.7068], ["Hf", 0.1988, 0.2392, 0.8737], ["O", 0.5668, 0.425, 0.8417], ["O", 0.6648, 0.8031, 0.6739], ["O", 0.4988, 0.0045, 0.6739], ["Sc", 0.1693, 0.488, 0.7015], ["O", 0.8018, 0.7918, 0.8984], ["O", 0.1698, 0.8402, 0.6734], ["Hf", 0.3428, 0.9994, 0.6935], ["O", 0.1648, 0.8352, 0.9588], ["O", 0.1513, 0.3382, 0.9605], ["Sc", 0.1706, 0.0025, 0.7494], ["O", 0.334, 0.1653, 0.6732], ["O", 0.8324, 0.1795, 0.9581], ["O", 0.6745, 0.9983, 0.9069], ["O", 0.3791, 0.1364, 0.7288], ["O", 0.9882, 0.3279, 0.7251], ["Sc", 0.5521, 0.2518, 0.7563], ["Sc", 0.9937, 0.1801, 0.9393], ["O", 0.1759, 0.5244, 0.907], ["Sc", 0.813, 0.9818, 0.878], ["O", 0.9867, 0.0058, 0.6742], ["O", 0.6376, 0.4749, 0.9092], ["O", 0.8324, 0.9996, 0.7232], ["O", 0.5281, 0.3939, 0.7301], ["O", 0.1811, 0.325, 0.6778], ["Hf", 0.6533, 0.6551, 0.9283], ["O", 0.4844, 0.4902, 0.9572], ["Hf", 0.3352, 0.6489, 0.8723], ["O", 0.5067, 0.493, 0.6773], ["Hf", 0.846, 0.7801, 0.7672], ["O", 0.5503, 0.3979, 0.7852], ["O", 0.7734, 0.9203, 0.7797], ["Sc", 0.6923, 0.513, 0.7021], ["O", 0.9941, 0.5251, 0.9585], ["Sc", 0.4729, 0.3106, 0.9342], ["O", 0.0108, 0.0235, 0.9588], ["O", 0.8517, 0.6766, 0.6768], ["Hf", 0.344, 0.3044, 0.7061], ["Sc", 0.9488, 0.4339, 0.759], ["O", 0.8479, 0.4927, 0.7257], ["O", 0.9831, 0.641, 0.9047], ["Sc", 0.387, 0.2981, 0.8171], ["Sc", 0.5051, 0.8424, 0.9311], ["O", 0.334, 0.6453, 0.6763], ["O", 0.9398, 0.9291, 0.8495], ["O", 0.0035, 0.1363, 0.8956], ["O", 0.5079, 0.8435, 0.7276], ["Sc", 0.9626, 0.487, 0.8712], ["O", 0.3864, 0.1316, 0.7904], ["O", 0.9817, 0.8295, 0.7297], ["O", 0.3041, 0.3145, 0.9128], ["O", 0.6861, 0.357, 0.6753], ["Sc", 0.5968, 0.8035, 0.807], ["Sc", 0.6108, 0.3176, 0.8718], ["O", 0.028, 0.9527, 0.7832], ["O", 0.1609, 0.594, 0.8463], ["O", 0.779, 0.039, 0.8372], ["O", 0.5226, 0.9995, 0.9574], ["Sc", 0.6706, 0.1612, 0.9295], ["Hf", 0.1375, 0.3998, 0.8188], ["O", 0.3275, 0.1541, 0.9606], ["O", 0.7842, 0.3973, 0.8441], ["O", 0.7941, 0.6439, 0.9572]]}, "definitions": "The barrier for holes is the channel's valence edge less the insulator's, and that for electrons is the insulator's conduction edge less the channel's. By our own rule, the glass's valence edge passes over one filled level for every 20 anions, which in oxides usually puts it 0.2 to 0.7 eV under the highest, and with nitrogen can put it further. Its conduction edge passes over up to as many empty levels that are spread over fewer than ten atoms.", "run_times": ["r²SCAN and HSE06 on the channel's crystal (4 atoms): 11 s on 16 vCPUs (Intel Xeon).", "melt, quench and vibrations of the glass with PET-MAD, 6 runs (106 atoms): 2,144 to 2,496 s each on 4 vCPUs (AMD EPYC).", "r²SCAN relaxation of the glass in the DFT code, 6 runs (106 atoms): 123 to 432 s each on 16 vCPUs (AMD EPYC).", "levels of the glass in the DFT code, once with HSE06 and twice with dielectric-dependent PBE0, 6 runs (106 atoms): 331 to 593 s each on 16 vCPUs (AMD EPYC).", "melt and quench of the insulator on the channel with PET-MAD, 10 runs (283 atoms): 889 to 1,781 s each on 16 vCPUs (AMD EPYC, Intel Xeon).", "r²SCAN relaxation of the stack in the DFT code, 10 runs (373 atoms): 397 to 949 s each on 16 vCPUs (AMD EPYC, Intel Xeon)."]}